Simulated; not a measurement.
{"step": "SiF2(CH3)2* → SiF2CH3* + CH3*", "face": "W(110)", "about": "Part of a network of reactions for the thermal atomic layer deposition of W on itself. The slab was cut from the crystal at rev-vdW-DF2's lattice (a = 3.172 Å), and is 6.7 Å thick, with its lowest 50% of atoms held. In rev-vdW-DF2's tests of this slab with Cl, CO and an adatom, a finer k-mesh than the energies' moved an energy of adsorption by up to 0.04 eV (2.1%), a wider cell (where the site was the same) by 0.010 eV (0.5%), and more held layers by 0.02 eV (0.8%), where the percentages are of those energies' mean size.", "method": "Plane-wave PAW DFT in our DFT code. rev-vdW-DF2 made the structures and vibrations, from starts that learned potentials proposed, and r²SCAN+rVV10, optB88-vdW and RPBE are single points on those structures. optB88-vdW is close kin to rev-vdW-DF2, so their agreement shows little, and RPBE has no dispersion, so it binds large fragments too weakly. A star marks what is adsorbed. Each fragment is alone in its cell on a clean face, where a film that grows is crowded and rough. Energies are electronic, with no zero-point energy unless they say so. The slab is W64, with its lowest 32 atoms held, in a cell of 1.14 nm² by 25 Å, with a dipole correction. Its k-mesh is 3×3 for structures and 3×3 for energies, which are extrapolated from a Gaussian smearing of 0.2 eV. Each energy had a search for lower electronic states. rev-vdW-DF2's also tested for a magnet, and the other methods have spin only where it found one. Wavenumbers are with the slab held still, so by the reduced mass the stretch of a bond to one of its atoms is too low, by up to about half where that atom is much the lighter. Reactants and products are each at their lowest found, and apart, from runs that aren't among those timed here. For a metal complex that any cycle doses, a whole silane, H2, O2, O3 and N2O, that is only among the forms in which it lands from the gas. Free molecules and solids were relaxed in rev-vdW-DF2 too, in cells and meshes of their own, and each method has one cutoff for them and the slab. Atoms count as bonded within 1.22 times the sum of their covalent radii plus 0.1 Å, and hollows of different stacking aren't told apart.", "search": "The learned potential PET-MAD began 18 scans and 40 guesses with the bonds half made, and refined the lowest, which it also tried at 24 other places. Another learned potential climbed from 32 copies of the lowest tops. DFT tried 2 of the lowest paths, and a lower one may exist. Moves between sites and conformers are taken to be faster than the step. One calculator jumped between all these structures, which is the likely cause of any warning on its trajectory's energy.", "known_errors": ["Against 15 barriers of small molecules on Ru, Rh, Ir and NiAl, derived from measurements (three are those of functionals that match molecular beams, one of them RPBE), the mean absolute error was 0.41 eV (46% of the mean size) in rev-vdW-DF2, 0.50 (55%) in r²SCAN+rVV10, 0.35 (39%) in optB88-vdW and 0.16 (18%) in RPBE. On average rev-vdW-DF2 put the 7 from the gas 0.56 eV (77%) too low, the 5 splittings on the surface 0.29 eV (31%) too low and the 3 recombinations 0.28 eV (22%) too high. In rev-vdW-DF2, 29 differences between them of over 0.2 eV (0.87 on average) were 58% off, and 86% had the right sign. So rev-vdW-DF2 missed our pass mark (0.2 eV and 25%, with differences under 50% off and 85% right in sign). RPBE met it. Trends between faces are barely tested. No measured case had a halogen, a precursor or a large ligand, or was on Mo or a silicide.", "A random 162 steps were searched again on PET-MAD alone, about three times as hard and from another seed. In rev-vdW-DF2 its top was over 0.1 eV lower (about 14% of a typical barrier) in 24, and that much higher in 11. Only 10 of the lower ones were converged saddles that lead to the products, and those were at most 0.5 eV lower.", "As a test of the program alone, VASP made r²SCAN+rVV10 single points on the same structures for 1099 steps of smaller fragments without spin. Its barriers differed from our DFT code's by a mean 0.004 eV (0.6% of their mean size), and by at most 0.03."], "outcome": "The top is a saddle that was converged on DFT's forces, with a negative curvature along its mode. DFT relaxations from its two sides gave the structures before and after it. Those could stop at 0.05 eV/Å, so either may be a shelf and no true minimum. The saddle's mode hardly changes the reacting C–Si distance, so it's mainly another motion, such as a turn, a slide or an approach to the slab.", "top_above_the_reactants_eV": {"rev-vdW-DF2": 0.63, "r²SCAN+rVV10": 0.51, "optB88-vdW": 0.79, "RPBE": 1.11, "range": "0.60 eV, 79% of their mean size (0.28 eV without RPBE)"}, "top_above_the_free_molecule_eV": {"rev-vdW-DF2": 0.2, "r²SCAN+rVV10": -0.08, "optB88-vdW": 0.26, "RPBE": 1.35, "range": "1.43 eV, 303% of their mean size (0.34 eV without RPBE)", "signs": "differ"}, "reaction_energy_eV": {"rev-vdW-DF2": -1.09, "r²SCAN+rVV10": -1.35, "optB88-vdW": -0.9, "RPBE": -0.64, "range": "0.71 eV, 71% of their mean size (0.45 eV without RPBE)", "signs": "agree"}, "rates": {"about": "By transition-state theory, at kT/h over the highest in free energy of the top and the two sides, with no tunnelling, diffusion or count of equivalent paths. Where two fragments meet, a constant is per site, and is to be multiplied by both coverages. The adsorbate's atoms vibrate harmonically on a rigid slab, with imaginary modes and those under 50 cm⁻¹ raised to that, which understates the entropy of what is loosely bound.", "°C": [200, 300, 400], "forward": {"rev-vdW-DF2_zero_point_change_to_the_top_eV": -0.07, "rev-vdW-DF2_prefactor_over_the_top_at_300_°C_per_s": "1.3e+11", "log10_rate_constant_per_s": {"rev-vdW-DF2": [5.1, 6.1, 6.9], "r²SCAN+rVV10": [6.5, 7.3, 7.8], "optB88-vdW": [3.4, 4.7, 5.7], "RPBE": [0.0, 1.9, 3.3], "range": [6.5, 5.4, 4.5], "range_without_RPBE": [3.1, 2.6, 2.1]}}, "backward": {"rev-vdW-DF2_zero_point_change_to_the_top_eV": 0.03, "rev-vdW-DF2_prefactor_over_the_top_at_300_°C_per_s": "4.3e+12", "log10_rate_constant_per_s": {"rev-vdW-DF2": [-6.1, -2.8, -0.5], "r²SCAN+rVV10": [-7.4, -3.9, -1.4], "optB88-vdW": [-5.6, -2.4, -0.2], "RPBE": [-6.3, -3.0, -0.7], "range": [1.8, 1.5, 1.2], "range_without_RPBE": [1.8, 1.5, 1.2]}}, "from_the_gas": {"about": "Of an ideal gas that is trapped at every collision, and then either leaves or takes this step, on 15 sites a nm².", "collisions_per_site_and_s_at_10_Pa": [8200.0, 7500.0, 6900.0], "log10_chance_per_collision": {"rev-vdW-DF2": [-6.9, -6.5, -6.1], "r²SCAN+rVV10": [-3.9, -4.0, -4.0], "optB88-vdW": [-7.6, -7.0, -6.6], "RPBE": [-19.1, -16.6, -14.7], "range": [15.2, 12.6, 10.7], "range_without_RPBE": [3.7, 3.0, 2.6]}}}, "in_rev-vdW-DF2": {"apart": {"SiF2(CH3)2*": "F to 1 W", "CH3*": "C to 3 W", "SiF2CH3*": "Si to 3 W; F to 1 W (×2)"}, "along_the_path": {"before": {"eV_against_the_top_on_the_structures_mesh": -0.64, "parting_C1–Si5_Å": 1.85, "bonded": "F to 1 W"}, "top": {"eV_against_the_top_on_the_structures_mesh": 0.0, "parting_C1–Si5_Å": 1.93, "bonded": "C to 1 W; H to 1 W; Si to 2 W; F to 1 W"}, "after": {"eV_against_the_top_on_the_structures_mesh": -1.09, "parting_C1–Si5_Å": 2.84, "bonded": "C to 2 W; H to 1 W; Si to 3 W; F to 1 W"}}, "at_the_top": {"bonds_to_the_slab_Å": {"C1–W(s)": [2.58], "H4–W(s)": [2.08], "Si5–W(s)": [2.87, 2.89], "F10–W(s)": [2.18]}, "own_bonds_Å": {"C1–Si5": 1.93, "Si5–C6": 1.88, "Si5–F10": 1.77, "Si5–F11": 1.64}, "bader_charge_e": -0.52, "bader_charges_e": {"C1": -0.74, "Si5": 2.54, "C6": -0.73, "F10": -0.84, "F11": -0.84}, "work_function_eV": {"clean": 5.02, "with_it": 4.9}, "d_band_centre_of_the_bonded_atoms_when_clean_eV": 0.0, "largest_move_of_a_slab_atom_Å": 0.13, "wavenumbers_cm-1": "77i 56 78 89 124 151 169 214 229 238 297 351 442 451 590 659 692 733 751 767 812 1223 1281 1287 1308 1405 1416 2452 2626 2951 2953 3018 3040", "structure_Å": "C1 0.00 0.00 2.64; H2 0.78 0.41 3.29; H3 -0.99 0.11 3.10; H4 -0.04 0.76 1.79; Si5 0.33 -1.90 2.56; C6 -1.25 -2.86 2.93; H7 -1.88 -2.25 3.59; H8 -0.96 -3.78 3.46; H9 -1.98 -3.21 2.14; F10 1.46 -3.21 2.21; F11 1.02 -1.85 4.05; W(s) 0.43 -0.40 0.13; W(s) 1.31 -2.95 0.05"}}, "notes": ["SiF2(CH3)2* is taken as it lands from the gas, with no full bond from its Si to the slab. A form with one may be much lower, and may be the one in which it lands on another face.", "In RPBE the reactant lies above the free molecule at this structure, so that method's rates here mean little."], "run_times": ["a search for a fragment's poses with the learned potential PET-MAD (75 atoms): 407 s on 16 vCPUs (AMD EPYC).", "a search for a step's saddles with the learned potential PET-MAD (75 atoms): 1,804 s on 16 vCPUs (AMD EPYC).", "rev-vdW-DF2 search for a saddle and its ends in our DFT code, with the learned potential PET-MAD choosing the steps, 2 runs (75 atoms): 1,323 to 4,333 s each on 16 vCPUs (AMD EPYC).", "rev-vdW-DF2 relaxation of a slab in our DFT code (64 atoms): 78 s on 16 vCPUs (Intel Xeon).", "rev-vdW-DF2 single point on a slab in our DFT code, with a search for lower electronic states, 3 runs (64 to 75 atoms): 122 to 452 s each on 16 vCPUs (AMD EPYC, Intel Xeon).", "r²SCAN+rVV10 single point on a slab in our DFT code, with a search for lower electronic states, 2 runs (64 to 75 atoms): 151 to 173 s each on 16 vCPUs (AMD EPYC).", "optB88-vdW single point on a slab in our DFT code, with a search for lower electronic states, 2 runs (64 to 75 atoms): 45 to 77 s each on 16 vCPUs (AMD EPYC).", "RPBE single point on a slab in our DFT code, with a search for lower electronic states, 2 runs (64 to 75 atoms): 29 to 131 s each on 16 vCPUs (AMD EPYC, Intel Xeon).", "searches for saddles and their ends with a learned potential, and not DFT (75 atoms): 29 s on one shared H100.", "rev-vdW-DF2 force constants of an adsorbate by finite differences in our DFT code, 2 runs (75 atoms): 993 to 2,119 s each on 16 vCPUs (AMD EPYC, Intel Xeon)."]}